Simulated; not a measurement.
{"formula": "ScFeGa3", "space_group": "Pm-3m", "property": "relaxed structure and formation energy", "method": {"name": "r²SCAN", "program": "dft", "known_error": "On magnetic metals in our tests, it missed measured formation enthalpies by 0.08 eV per atom and volumes by 2% on average. Its competing phases and elements may have used any of our builds. Put on one zero, their energies agreed within 0.13 meV per atom in nine of ten, but about one magnetic run in fifty ended in another state."}, "notes": ["A learned potential took the relaxation's first steps, and DFT finished it. No distortion of lower symmetry was looked for, except any that an order of spins or orbitals brings, so the crystal may be unstable against one.", "The hull is built from a list of measured and predicted phases of these elements, in the same method. Most of those were relaxed by a learned potential and then loosely by DFT, which in a few left the potential's cell as it was.", "In our tests the cohesive energies of 22 transition metals missed by 0.4 eV per atom on average, and a compound carries its elements' errors in proportion.", "The states at the Fermi level are averaged over about 0.1 eV.", "A label such as Ga1 counts that element's sites, in the structure's order.", "The formation energy is relative to hcp Sc (ferromagnetic in r²SCAN, unlike the real metal; the moments lower that metal by about 40 meV per Sc atom), ferromagnetic bcc Fe and α-Ga.", "Our list of phases has no other structure of this formula, so none was compared.", "r²SCAN puts the magnetic metals Cr, Fe and Co too low in energy beside many of their compounds, so one that has been made can seem unstable, most of all where that element is among its competing phases. In our tests, the formation energies of CoSb, Co₂P, Zr₂Co, HfCo₂, FeGe, FeSi and Cr₃Si lay about 0.1 to 0.2 eV per atom above measured ones, but those of Pt's alloys with Cr or Fe (CrPt₃, FePt, FePt₃ and Fe₃Pt) lay about as far below.", "A non-collinear magnetic order, of which none was calculated, may be lower.", "r²SCAN can give a metal moments that are too large, or that the real one lacks, and can choose the wrong order."], "caution": "Some of these results are doubtful; see the notes after them.", "values": {"formation_energy_eV_per_atom": -0.398, "energy_above_hull_meV_per_atom": 45, "cohesive_energy_eV_per_atom": 3.84, "band_gap_eV": 0.0, "states_at_fermi_level_per_eV_per_atom": 0.4, "unenhanced_sommerfeld_coefficient_mJ_per_K2_per_mol_of_atoms": 0.95, "density_g_per_cm3": 6.61, "volume_Å3_per_atom": 15.56, "magnetic_order": "antiferromagnetic", "kind_of_order_is_decided_in_this_method": false, "net_moment_μB_per_formula_unit": 0.0, "dimensions_of_bonding": 3, "is_polar": false, "nearest_neighbours_Å": {"Fe–Ga": 2.57, "Ga–Ga": 2.65, "Sc–Ga": 2.81}, "neighbours": {"Sc": "10 Ga (8 at 2.81 and 2 at 3.08 Å) and 4 Fe at 3.08 Å", "Fe": "8 Ga at 2.57 Å and 4 Sc at 3.08 Å [cuboctahedron]", "Ga1": "8 Ga at 3.04 Å and 6 Sc at 3.08 Å", "Ga2": "3 Fe at 2.57 Å, 4 Ga (3 at 2.65 and 1 at 3.04 Å) and 3 Sc at 2.81 Å"}, "lowest_mixture_of_other_formulas": [{"formula": "ScFe6Ga6", "space_group": "Immm", "share_of_atoms": 0.433, "formation_energy_eV_per_atom": -0.275, "structure_is_from": "the Materials Project"}, {"formula": "ScGa2", "space_group": "Imma", "share_of_atoms": 0.3, "formation_energy_eV_per_atom": -0.624, "structure_is_from": "the Materials Project"}, {"formula": "ScGa3", "space_group": "Pm-3m", "share_of_atoms": 0.267, "formation_energy_eV_per_atom": -0.513, "structure_is_from": "the Materials Project"}], "energy_above_that_mixture_meV_per_atom": 45}, "structure": {"cell": {"a": 6.158}, "sites": [["Sc", "3c", 0, 0.5, 0.5], ["Fe", "3d", 0.5, 0, 0], ["Ga", "1b", 0.5, 0.5, 0.5], ["Ga", "8g", 0.2149, 0.2149, 0.2149]], "relaxed_in": "r²SCAN", "before_relaxation": {"source": "a calculated one, made by putting other elements into a structure from the Materials Project or the Crystallography Open Database and relaxing it with the learned potential PET-OMat", "space_group": "Pm-3m", "cell": {"a": 6.148}, "sites": [["Sc", "3c", 0, 0.5, 0.5], ["Fe", "3d", 0.5, 0, 0], ["Ga", "1b", 0.5, 0.5, 0.5], ["Ga", "8g", 0.2156, 0.2156, 0.2156]]}}, "notes_on_the_results": {"notes": ["The magnetic order is undecided, since the lowest states are too close to rank with confidence.", "In its magnetic order, a distortion shifts atoms by up to 0.05 Å, which is averaged out in the structure that is given."]}, "run_times": {"relaxation_and_ground_state": ["The learned potential PET-OMat, first guess at the structure, which DFT may not use (15 atoms): 9 s on 4 vCPUs (AMD EPYC).", "r²SCAN single point, 8 runs (15 atoms): from 8 s (128 k-points, light settings) to 33 s (54 k-points, spin-polarised) on 4 vCPUs, summing to 2.6 min.", "r²SCAN single point, 9 runs (spin-polarised): from 16 s (30 atoms, 4×4×4 k-mesh, light settings) to 48 s (30 atoms, 216 k-points) on 16 vCPUs (AMD EPYC), summing to 3.4 min.", "r²SCAN relaxation (15 atoms, 256 k-points, spin-polarised, 4 steps): 24 s on 4 vCPUs (AMD EPYC 9R45).", "r²SCAN relaxation, 4 runs (spin-polarised): from 18 s (15 atoms, 256 k-points, 4 steps) to 58 s (30 atoms, 100 k-points, 5 steps) on 16 vCPUs (AMD EPYC), summing to 2.0 min.", "r²SCAN single point with band energies (30 atoms, 216 k-points, bands at 78 k-points, spin-polarised): 2.1 min on 16 vCPUs (AMD EPYC).", "Together these used 2.2 vCPU-hours."]}}